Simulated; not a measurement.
{"formula": "CaLaCrTiO6", "space_group": "Pc", "property": "electronic permittivity and Born charges", "method": {"name": "HSE06 perturbation theory, with the ions held, on the structure from r²SCAN+U (U = 1 eV on Cr and 1.4 eV on Ti), in its magnetic order", "program": "dft", "known_error": "In our tests of HSE06 on 15 magnetic insulators, beside four in which it gave no value or didn't finish, the electronic permittivity was typically 6% from the measured one, and no crystal's mean error was much over 10%, except in two compounds of Eu, whose values were 20 and 51% too high."}, "notes": ["The indices and the reflectance, at normal incidence, hold well below the gap and above the vibrations, and the polarisability is by Clausius and Mossotti's relation. A single permittivity is a mean over directions, and the single index and the reflectance follow from the mean electronic permittivity. The principal indices are listed lowest first, and the birefringence is their spread.", "Tensors have x along a and y in the plane of a and b, and a Born tensor is that of the atom at its site's listed position, with a row for each direction of the field. An element's sites are numbered in the structure's order.", "The structure's stability wasn't tested in HSE06.", "The remaining notes are on the crystal's structure and ground state.", "In our tests on oxides, the gap in r²SCAN with a U missed measured ones by 0.5 eV on average, and was about as often too wide as too narrow.", "r²SCAN+U can choose the wrong magnetic order, or give one to a crystal that really has none."], "structure": {"cell": {"a": 5.449, "b": 5.483, "c": 9.446, "beta": 125.23}, "sites": [["Ca", "2a", 0, 0.2113, 0], ["La", "2a", 0.4877, 0.2764, 0.5009], ["Cr", "2a", 0.7414, 0.2509, 0.2499], ["Ti", "2a", 0.2432, 0.25, 0.7515], ["O", "2a", 0.0602, 0.0304, 0.2857], ["O", "2a", 0.4128, 0.4658, 0.2102], ["O", "2a", 0.4869, 0.0322, 0.7157], ["O", "2a", 0.5663, 0.2625, 0.9985], ["O", "2a", 0.9279, 0.2328, 0.502], ["O", "2a", 0.9963, 0.4611, 0.7896]], "relaxed_in": "r²SCAN+U (U = 1 eV on Cr and 1.4 eV on Ti)", "starting_structure": "a calculated one from the Materials Project"}, "values": {"electronic_permittivity": 4.95, "refractive_index": 2.23, "principal_refractive_indices": [2.221, 2.224, 2.23], "birefringence": 0.009, "reflectance_below_the_gap": 0.144, "electronic_polarisability_Å3_per_formula_unit": 15.6, "electronic_permittivity_tensor": [[4.97, 0, -0.01], [0, 4.93, 0], [-0.01, 0, 4.95]], "born_charges_e": [{"site": "Ca", "mean": 2.47, "tensor": [[2.51, 0.12, -0.04], [0.09, 2.46, -0.01], [0.04, -0.04, 2.44]]}, {"site": "La", "mean": 4.24, "tensor": [[4.39, 0.24, -0.07], [0.26, 4.17, 0.02], [0.06, -0.06, 4.18]]}, {"site": "Cr", "mean": 3.69, "tensor": [[3.7, 0.16, 0.22], [-0.07, 3.68, -0.05], [-0.14, -0.05, 3.69]]}, {"site": "Ti", "mean": 6.02, "tensor": [[6.05, 0.25, -0.34], [-0.11, 5.98, 0.09], [0.2, 0.08, 6.03]]}, {"site": "O1", "mean": -2.78, "tensor": [[-2.97, 1.1, -0.08], [1.09, -3.35, -0.44], [-0.13, -0.4, -2.02]]}, {"site": "O2", "mean": -2.71, "tensor": [[-2.97, 1.13, 0.36], [1.06, -3.17, 0], [0.28, 0.07, -1.97]]}, {"site": "O3", "mean": -2.76, "tensor": [[-3.25, 1.05, 0.34], [1.11, -3.04, 0.15], [0.32, 0.21, -2.01]]}, {"site": "O4", "mean": -2.7, "tensor": [[-1.79, 0.07, -0.1], [0.1, -2.13, -0.05], [-0.23, -0.09, -4.19]]}, {"site": "O5", "mean": -2.77, "tensor": [[-2.5, 0.06, -0.18], [0.1, -1.63, -0.01], [-0.24, -0.07, -4.19]]}, {"site": "O6", "mean": -2.7, "tensor": [[-3.17, 1.04, -0.1], [1.14, -2.97, -0.27], [-0.16, -0.17, -1.96]]}]}, "ground_state": {"method": "r²SCAN+U", "program": "dft", "energy_above_hull_meV_per_atom": 2, "magnetic_order": "antiferromagnetic"}, "run_times": {"this_property": ["HSE06 single point (20 atoms, 24 k-points, spin-polarised): 58 s on 16 vCPUs (AMD EPYC).", "HSE06 DFPT permittivity and Born charges with their ground state (20 atoms, 24 k-points, further k-points of its own for the field's response, spin-polarised): 7.4 min on 32 vCPUs (AMD EPYC).", "Together these used 4.2 vCPU-hours."]}}